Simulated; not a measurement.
{"material": "amorphous Zr₀.₆La₀.₄O₁.₈ on Si", "family": "amorphous insulators on silicon, germanium and other cubic channels", "design": {"channel": "Si", "host": "Zr", "guest": "La", "share": 0.4, "nitrogen": 0}, "what": "one periodic stack of amorphous Zr₀.₆La₀.₄O₁.₈ and Si(001), with two interfaces", "formula": "La16Zr24O88Si88", "method": "A stack is periodic, with two abrupt interfaces on Si(001), and has no native oxide, interlayer, hydrogen or fixed charge. The insulator has just enough extra anions to take the electrons of the faces' cut bonds. The insulator was melted and quenched between the faces by the learned potential PET-MAD, with every mass set to 25 u, under restraints that keep the channel whole, its back bonds free of anions, the anions apart and the film unpolarised. Then r²SCAN relaxed it for up to about eight steps at one k-point, with the channel's inner planes held, and lined up the two sides by the potentials at their atoms. The insulator's edges are medians over 6 cells of the glass alone, which PET-MAD quenched and r²SCAN relaxed. They are from PBE0 with 1/ε∞ of exact exchange, in one snapshot of PET-MAD's zero-point and 300 K vibrations. The channel's edges are HSE06's at r²SCAN's lattice, with the valence edge raised as spin–orbit coupling raises r²SCAN's. The code is our DFT code, but for the channel's lattice and spin–orbit shift and the glass's ε∞, which are VASP's.", "check_against_measurements": {"summary": "This method failed its check, against internal photoemission from one group on 12 channels and photoemission from seven groups on silicon. Between channels, a change in the insulator's conduction edge over the channel's valence edge was 0.68 eV off (root mean square), where 0.5 was allowed and predicting no change gives 0.70. A change of insulator was 0.69 eV off for electrons, against 0.64, and 0.87 for holes, against 0.92. Without silica, both were about twice as far off as predicting no change. Against internal photoemission, the conduction edges of insulators other than silica lay 0.5 eV too low on silicon, on average, and 0.5 eV too high on germanium. Barriers for holes were 0.7 eV too high on average, and Al₂O₃'s and HfO₂'s on silicon 0.9 to 2.3 eV too high. Nine of the alloy channels weren't compared, SiGe among them. The channel's gap, which the barrier for electrons subtracts, is unchecked, as are the density, the permittivity and the bonds.", "properties": {}}, "caveats": ["The potential feels no long-range field, and it sets where the ions near the interface end up, and so the interface's dipole. Melting eight pairs again in r²SCAN moved their mean barriers by up to 0.7 eV, and the standard errors leave that out.", "A stack has a gap if r²SCAN gives it over 0.3 eV at its one k-point. The others are averaged in, and the mean is unsound if they are the majority.", "By our own rule, a cell is partly crystallised if its cations' strongest Bragg peak is over half a perfect crystal's. Glassy ones have 0.15 to 0.4 of it, and some lie between.", "The hybrid's gaps of these glasses can miss those of real films by about 2 eV either way. Silica's is 9.9 eV against a measured 8.9 (Afanas'ev and Stesmans, 2000)."], "why_null": "On silicon, melts by this potential put the conduction edges of Al₂O₃, AlN and ZrO₂ 0.9 to 1.7 eV below those from internal photoemission, so such melts' barriers are left null where the cations are mostly Al or mostly Zr.", "against_photoemission": "This very pair wasn't compared. In the check's ZrO₂ on Si, the insulator's conduction edge over the channel's valence edge is 0.57 eV below the median of 3 series of measurements (whose values span 1.0 eV), and the barrier for holes is 0.30 eV above the median of 3 series of measurements (whose values span 0.6 eV). This design may miss by another amount.", "this_stack": {"electron_barrier_ev": null, "hole_barrier_ev": null, "r2scan_gap_at_one_k_point_ev": 1.168}, "mean_of_all_stacks": {"electron_barrier_ev": null, "hole_barrier_ev": null, "percent_with_a_gap": 100.0}, "partly_crystallised": false, "strongest_bragg_peak_of_the_cations": 0.337, "mean_atom_of_the_channel_faces": {"bonds_to_insulator_anions": 2.0, "bonds_to_insulator_cations": 0.0, "bonds_along_the_face": 0.0, "share_with_under_four_bonds": 0.0}, "largest_force_left_ev_angstrom": 0.1, "quench_ps": 14.1, "structure_from_learned_potential": {"lattice_angstrom": [[10.88, 0.0, 0.0], [0.0, 10.88, 0.0], [0.0, 0.0, 31.397]], "sites_fractional": [["Si", 0.0162, 0.0169, 0.4285], ["Si", 0.2248, 0.216, 0.4354], ["Si", 0.0267, 0.5232, 0.4296], ["Si", 0.222, 0.7395, 0.4341], ["Si", 0.5369, 0.0157, 0.4378], ["Si", 0.7366, 0.2328, 0.4393], ["Si", 0.5088, 0.515, 0.4369], ["Si", 0.7328, 0.7195, 0.4314], ["Si", 0.1297, 0.3688, 0.391], ["Si", 0.3788, 0.1157, 0.3947], ["Si", 0.1237, 0.8751, 0.3869], ["Si", 0.3717, 0.6287, 0.3934], ["Si", 0.6222, 0.3711, 0.3947], ["Si", 0.8734, 0.1326, 0.3907], ["Si", 0.6316, 0.8738, 0.3915], ["Si", 0.8785, 0.6221, 0.3878], ["Si", 0.9995, 0.2532, 0.3466], ["Si", 0.255, 0.9997, 0.3469], ["Si", 0.9976, 0.7511, 0.345], ["Si", 0.2526, 0.4994, 0.3479], ["Si", 0.4977, 0.2478, 0.3493], ["Si", 0.753, 0.001, 0.3473], ["Si", 0.499, 0.7513, 0.3483], ["Si", 0.7467, 0.4946, 0.3478], ["Si", 0.125, 0.125, 0.3032], ["Si", 0.375, 0.375, 0.3032], ["Si", 0.125, 0.625, 0.3032], ["Si", 0.375, 0.875, 0.3032], ["Si", 0.625, 0.125, 0.3032], ["Si", 0.875, 0.375, 0.3032], ["Si", 0.625, 0.625, 0.3032], ["Si", 0.875, 0.875, 0.3032], ["Si", 0.0, 0.0, 0.2599], ["Si", 0.25, 0.25, 0.2599], ["Si", 0.0, 0.5, 0.2599], ["Si", 0.25, 0.75, 0.2599], ["Si", 0.5, 0.0, 0.2599], ["Si", 0.75, 0.25, 0.2599], ["Si", 0.5, 0.5, 0.2599], ["Si", 0.75, 0.75, 0.2599], ["Si", 0.125, 0.375, 0.2166], ["Si", 0.375, 0.125, 0.2166], ["Si", 0.125, 0.875, 0.2166], ["Si", 0.375, 0.625, 0.2166], ["Si", 0.625, 0.375, 0.2166], ["Si", 0.875, 0.125, 0.2166], ["Si", 0.625, 0.875, 0.2166], ["Si", 0.875, 0.625, 0.2166], ["Si", 0.0, 0.25, 0.1733], ["Si", 0.25, 0.0, 0.1733], ["Si", 0.0, 0.75, 0.1733], ["Si", 0.25, 0.5, 0.1733], ["Si", 0.5, 0.25, 0.1733], ["Si", 0.75, 0.0, 0.1733], ["Si", 0.5, 0.75, 0.1733], ["Si", 0.75, 0.5, 0.1733], ["Si", 0.125, 0.125, 0.1299], ["Si", 0.375, 0.375, 0.1299], ["Si", 0.125, 0.625, 0.1299], ["Si", 0.375, 0.875, 0.1299], ["Si", 0.625, 0.125, 0.1299], ["Si", 0.875, 0.375, 0.1299], ["Si", 0.625, 0.625, 0.1299], ["Si", 0.875, 0.875, 0.1299], ["Si", 0.9968, 0.0031, 0.0862], ["Si", 0.2475, 0.2508, 0.0848], ["Si", 0.0028, 0.4976, 0.0875], ["Si", 0.2476, 0.7527, 0.0854], ["Si", 0.4976, 0.0014, 0.0856], ["Si", 0.7481, 0.253, 0.0886], ["Si", 0.4976, 0.503, 0.0863], ["Si", 0.7451, 0.7546, 0.0857], ["Si", 0.1229, 0.3754, 0.0406], ["Si", 0.371, 0.1257, 0.0411], ["Si", 0.1223, 0.8847, 0.0417], ["Si", 0.3703, 0.6218, 0.0417], ["Si", 0.6302, 0.3814, 0.0455], ["Si", 0.8657, 0.1273, 0.0447], ["Si", 0.6195, 0.8766, 0.0399], ["Si", 0.8785, 0.6281, 0.0473], ["Si", 0.9722, 0.266, 0.0017], ["Si", 0.2687, 0.9801, 0.9956], ["Si", 0.0101, 0.7387, 0.0031], ["Si", 0.2188, 0.5281, 0.9972], ["Si", 0.513, 0.2486, 0.0044], ["Si", 0.7184, 0.0329, 0.9997], ["Si", 0.4733, 0.7647, 0.9988], ["Si", 0.7783, 0.4887, 0.0038], ["Zr", 0.1826, 0.8967, 0.5309], ["O", 0.3781, 0.1184, 0.7201], ["La", 0.5786, 0.6571, 0.7084], ["O", 0.8348, 0.3134, 0.8251], ["O", 0.5205, 0.713, 0.9525], ["O", 0.9548, 0.4757, 0.4708], ["O", 0.3128, 0.0224, 0.5433], ["O", 0.7638, 0.5358, 0.8736], ["O", 0.7714, 0.9627, 0.6456], ["Zr", 0.7172, 0.445, 0.808], ["O", 0.2196, 0.0246, 0.9482], ["O", 0.0853, 0.4487, 0.5451], ["O", 0.2286, 0.5646, 0.7678], ["La", 0.5637, 0.4611, 0.9186], ["O", 0.9433, 0.1774, 0.6549], ["O", 0.3979, 0.7564, 0.7541], ["La", 0.9804, 0.0024, 0.923], ["Zr", 0.9018, 0.8385, 0.516], ["La", 0.7941, 0.106, 0.8047], ["O", 0.0033, 0.5508, 0.9175], ["O", 0.7748, 0.5058, 0.5526], ["La", 0.8745, 0.0888, 0.5905], ["O", 0.3938, 0.6396, 0.6681], ["O", 0.2498, 0.1724, 0.8379], ["O", 0.7628, 0.0107, 0.9505], ["O", 0.3603, 0.8617, 0.988], ["Zr", 0.8633, 0.6561, 0.9121], ["O", 0.128, 0.6256, 0.4457], ["O", 0.1517, 0.2445, 0.6968], ["Zr", 0.1869, 0.5409, 0.89], ["O", 0.9721, 0.1616, 0.8699], ["O", 0.5498, 0.4186, 0.8416], ["O", 0.1213, 0.1094, 0.4498], ["O", 0.3695, 0.9151, 0.8503], ["Zr", 0.6764, 0.8313, 0.6163], ["O", 0.3774, 0.3722, 0.7702], ["O", 0.019, 0.9677, 0.549], ["Zr", 0.6129, 0.1093, 0.9118], ["O", 0.4522, 0.3123, 0.6003], ["O", 0.3363, 0.6677, 0.8848], ["La", 0.0465, 0.3649, 0.6304], ["O", 0.4754, 0.4955, 0.4875], ["O", 0.5954, 0.4682, 0.6685], ["O", 0.5018, 0.1727, 0.7923], ["Zr", 0.5702, 0.1891, 0.6198], ["Zr", 0.0451, 0.5402, 0.7978], ["O", 0.3698, 0.352, 0.6839], ["O", 0.7246, 0.2968, 0.6191], ["O", 0.2509, 0.4908, 0.9485], ["O", 0.2518, 0.8135, 0.4783], ["O", 0.2779, 0.2734, 0.4784], ["Zr", 0.6991, 0.9485, 0.7094], ["Zr", 0.1305, 0.6155, 0.5689], ["La", 0.0405, 0.0573, 0.7122], ["La", 0.7499, 0.7658, 0.8057], ["O", 0.7721, 0.7843, 0.7221], ["Zr", 0.0598, 0.8449, 0.8234], ["O", 0.5618, 0.8544, 0.671], ["O", 0.6297, 0.0842, 0.5707], ["O", 0.8746, 0.3785, 0.9879], ["La", 0.4173, 0.5973, 0.8123], ["O", 0.9489, 0.9414, 0.4666], ["O", 0.6636, 0.3357, 0.7559], ["La", 0.6013, 0.6287, 0.5246], ["O", 0.793, 0.2804, 0.4845], ["O", 0.2822, 0.5148, 0.5915], ["O", 0.52, 0.8255, 0.5754], ["La", 0.2836, 0.3304, 0.5458], ["O", 0.9397, 0.7848, 0.9598], ["O", 0.6338, 0.1259, 0.4504], ["O", 0.4465, 0.1853, 0.8848], ["O", 0.9071, 0.9152, 0.8002], ["La", 0.7899, 0.2828, 0.6957], ["Zr", 0.7205, 0.4889, 0.6182], ["Zr", 0.0773, 0.2393, 0.8239], ["O", 0.47, 0.3289, 0.9645], ["O", 0.6851, 0.2828, 0.9126], ["Zr", 0.2178, 0.4005, 0.7268], ["O", 0.2023, 0.0109, 0.6627], ["Zr", 0.4235, 0.4867, 0.634], ["O", 0.6951, 0.0355, 0.8648], ["O", 0.5737, 0.737, 0.8538], ["O", 0.1488, 0.7762, 0.6833], ["Zr", 0.4089, 0.2899, 0.8324], ["O", 0.7396, 0.5533, 0.9585], ["O", 0.0001, 0.203, 0.956], ["O", 0.1143, 0.5058, 0.6915], ["O", 0.0342, 0.7067, 0.7632], ["O", 0.0645, 0.4183, 0.8534], ["O", 0.7436, 0.6759, 0.6385], ["O", 0.9389, 0.2717, 0.5676], ["O", 0.6024, 0.1746, 0.6849], ["Zr", 0.4901, 0.9843, 0.5461], ["O", 0.6077, 0.1357, 0.9869], ["Zr", 0.4624, 0.7982, 0.8961], ["O", 0.0129, 0.1364, 0.7791], ["La", 0.9518, 0.6613, 0.6827], ["O", 0.4289, 0.0584, 0.6237], ["O", 0.2334, 0.785, 0.5776], ["Zr", 0.897, 0.3922, 0.5227], ["O", 0.187, 0.8932, 0.7753], ["O", 0.6257, 0.9399, 0.7687], ["O", 0.205, 0.2422, 0.6073], ["O", 0.6141, 0.5961, 0.7793], ["O", 0.8183, 0.0797, 0.7275], ["La", 0.4077, 0.9721, 0.7778], ["Zr", 0.307, 0.0457, 0.8879], ["O", 0.9005, 0.7832, 0.8693], ["Zr", 0.2107, 0.7352, 0.7398], ["O", 0.1283, 0.9529, 0.8701], ["La", 0.8903, 0.3464, 0.9014], ["O", 0.0444, 0.7327, 0.5261], ["O", 0.5542, 0.554, 0.5914], ["O", 0.7694, 0.7463, 0.4818], ["O", 0.0186, 0.6049, 0.6146], ["O", 0.0873, 0.3696, 0.773], ["O", 0.469, 0.9768, 0.9206], ["O", 0.7798, 0.8619, 0.5631], ["O", 0.622, 0.6195, 0.4442], ["O", 0.8602, 0.4661, 0.6635], ["La", 0.3327, 0.8469, 0.6409], ["O", 0.3091, 0.4366, 0.8567], ["Zr", 0.4919, 0.2603, 0.7338], ["Zr", 0.2926, 0.1646, 0.6571], ["O", 0.8613, 0.5571, 0.7905], ["O", 0.512, 0.9521, 0.4846], ["O", 0.1209, 0.642, 0.992], ["O", 0.116, 0.6627, 0.8425]]}, "structure_after_r2scan": {"lattice_angstrom": [[10.88, 0.0, 0.0], [0.0, 10.88, 0.0], [0.0, 0.0, 31.397]], "sites_fractional": [["Si", 0.0171, 0.0158, 0.4278], ["Si", 0.2252, 0.2174, 0.4336], ["Si", 0.026, 0.5265, 0.4285], ["Si", 0.2249, 0.7398, 0.4323], ["Si", 0.5367, 0.0191, 0.4356], ["Si", 0.7387, 0.233, 0.4374], ["Si", 0.5126, 0.5168, 0.4343], ["Si", 0.7341, 0.7233, 0.4319], ["Si", 0.1284, 0.3702, 0.3908], ["Si", 0.3791, 0.1178, 0.3936], ["Si", 0.1255, 0.876, 0.3863], ["Si", 0.3737, 0.6294, 0.3922], ["Si", 0.625, 0.3722, 0.3936], ["Si", 0.8742, 0.131, 0.3901], ["Si", 0.6325, 0.8754, 0.3911], ["Si", 0.8784, 0.626, 0.3876], ["Si", 0.0, 0.253, 0.3463], ["Si", 0.2556, 0.0008, 0.3462], ["Si", 0.9989, 0.7524, 0.3446], ["Si", 0.2522, 0.4997, 0.3475], ["Si", 0.499, 0.2489, 0.3485], ["Si", 0.7535, 0.0012, 0.3466], ["Si", 0.5008, 0.752, 0.3477], ["Si", 0.7481, 0.4969, 0.3473], ["Si", 0.125, 0.125, 0.3032], ["Si", 0.375, 0.375, 0.3032], ["Si", 0.125, 0.625, 0.3032], ["Si", 0.375, 0.875, 0.3032], ["Si", 0.625, 0.125, 0.3032], ["Si", 0.875, 0.375, 0.3032], ["Si", 0.625, 0.625, 0.3032], ["Si", 0.875, 0.875, 0.3032], ["Si", 0.0, 0.0, 0.2599], ["Si", 0.25, 0.25, 0.2599], ["Si", 0.0, 0.5, 0.2599], ["Si", 0.25, 0.75, 0.2599], ["Si", 0.5, 0.0, 0.2599], ["Si", 0.75, 0.25, 0.2599], ["Si", 0.5, 0.5, 0.2599], ["Si", 0.75, 0.75, 0.2599], ["Si", 0.125, 0.375, 0.2166], ["Si", 0.375, 0.125, 0.2166], ["Si", 0.125, 0.875, 0.2166], ["Si", 0.375, 0.625, 0.2166], ["Si", 0.625, 0.375, 0.2166], ["Si", 0.875, 0.125, 0.2166], ["Si", 0.625, 0.875, 0.2166], ["Si", 0.875, 0.625, 0.2166], ["Si", 0.0, 0.25, 0.1733], ["Si", 0.25, 0.0, 0.1733], ["Si", 0.0, 0.75, 0.1733], ["Si", 0.25, 0.5, 0.1733], ["Si", 0.5, 0.25, 0.1733], ["Si", 0.75, 0.0, 0.1733], ["Si", 0.5, 0.75, 0.1733], ["Si", 0.75, 0.5, 0.1733], ["Si", 0.125, 0.125, 0.1299], ["Si", 0.375, 0.375, 0.1299], ["Si", 0.125, 0.625, 0.1299], ["Si", 0.375, 0.875, 0.1299], ["Si", 0.625, 0.125, 0.1299], ["Si", 0.875, 0.375, 0.1299], ["Si", 0.625, 0.625, 0.1299], ["Si", 0.875, 0.875, 0.1299], ["Si", 0.9977, 0.0015, 0.0863], ["Si", 0.2484, 0.2501, 0.085], ["Si", 0.0027, 0.4973, 0.0873], ["Si", 0.2482, 0.7515, 0.0853], ["Si", 0.4989, 1.0, 0.0856], ["Si", 0.7486, 0.2523, 0.0885], ["Si", 0.4986, 0.5015, 0.0863], ["Si", 0.7472, 0.7526, 0.0856], ["Si", 0.1239, 0.3749, 0.0406], ["Si", 0.3713, 0.1236, 0.0413], ["Si", 0.121, 0.8814, 0.0413], ["Si", 0.3719, 0.6206, 0.0417], ["Si", 0.629, 0.379, 0.0449], ["Si", 0.8671, 0.1252, 0.0449], ["Si", 0.6215, 0.8743, 0.0399], ["Si", 0.8782, 0.6258, 0.0459], ["Si", 0.9737, 0.264, 0.0024], ["Si", 0.2703, 0.9763, 0.9967], ["Si", 0.0121, 0.7339, 0.0014], ["Si", 0.2212, 0.5264, 0.9975], ["Si", 0.5143, 0.2426, 0.0039], ["Si", 0.7211, 0.0295, 0.9998], ["Si", 0.4752, 0.7632, 0.9988], ["Si", 0.7782, 0.4837, 0.003], ["Zr", 0.1896, 0.8912, 0.5302], ["O", 0.3813, 0.1051, 0.7197], ["La", 0.5811, 0.6518, 0.7063], ["O", 0.8414, 0.3028, 0.8241], ["O", 0.5231, 0.7105, 0.9527], ["O", 0.9513, 0.4864, 0.4703], ["O", 0.3132, 0.0248, 0.5399], ["O", 0.7678, 0.521, 0.8722], ["O", 0.7317, 0.9942, 0.639], ["Zr", 0.7212, 0.434, 0.8084], ["O", 0.2213, 0.0202, 0.949], ["O", 0.0956, 0.4409, 0.5415], ["O", 0.2305, 0.5557, 0.7688], ["La", 0.5623, 0.4532, 0.9186], ["O", 0.9509, 0.168, 0.6546], ["O", 0.3972, 0.7474, 0.7516], ["La", 0.9874, 0.0006, 0.9255], ["Zr", 0.9098, 0.8345, 0.5165], ["La", 0.7982, 0.0968, 0.8038], ["O", 0.0045, 0.54, 0.9174], ["O", 0.7822, 0.4984, 0.5518], ["La", 0.8859, 0.0871, 0.5897], ["O", 0.3992, 0.6263, 0.6654], ["O", 0.2507, 0.1603, 0.8385], ["O", 0.7665, 0.0058, 0.9506], ["O", 0.3618, 0.8591, 0.9877], ["Zr", 0.8655, 0.6447, 0.9115], ["O", 0.1304, 0.6265, 0.4435], ["O", 0.1623, 0.2387, 0.6944], ["Zr", 0.1925, 0.5307, 0.8905], ["O", 0.9744, 0.151, 0.8705], ["O", 0.5509, 0.409, 0.8412], ["O", 0.12, 0.1128, 0.4475], ["O", 0.3698, 0.9024, 0.8506], ["Zr", 0.6752, 0.8291, 0.6131], ["O", 0.3784, 0.3611, 0.7718], ["O", 0.0283, 0.9658, 0.5475], ["Zr", 0.615, 0.1005, 0.9117], ["O", 0.4466, 0.2745, 0.6114], ["O", 0.3501, 0.6507, 0.8842], ["La", 0.0556, 0.3589, 0.631], ["O", 0.4783, 0.4916, 0.4844], ["O", 0.6025, 0.4637, 0.6681], ["O", 0.5013, 0.1593, 0.7931], ["Zr", 0.5856, 0.1537, 0.6211], ["Zr", 0.0474, 0.5288, 0.7993], ["O", 0.3758, 0.3464, 0.6871], ["O", 0.7233, 0.2819, 0.6194], ["O", 0.2566, 0.4853, 0.9493], ["O", 0.257, 0.8112, 0.4767], ["O", 0.2784, 0.2735, 0.477], ["Zr", 0.6988, 0.947, 0.707], ["Zr", 0.1423, 0.6049, 0.5672], ["La", 0.0549, 0.0505, 0.7114], ["La", 0.7558, 0.7537, 0.8038], ["O", 0.7838, 0.7855, 0.7131], ["Zr", 0.0607, 0.8342, 0.8245], ["O", 0.5629, 0.8417, 0.6688], ["O", 0.6256, 0.0835, 0.5623], ["O", 0.8742, 0.3733, 0.9875], ["La", 0.4216, 0.5849, 0.8117], ["O", 0.9535, 0.9383, 0.4663], ["O", 0.6687, 0.3189, 0.7567], ["La", 0.6046, 0.6133, 0.5245], ["O", 0.8007, 0.2802, 0.4819], ["O", 0.287, 0.4953, 0.5919], ["O", 0.5372, 0.8101, 0.5692], ["La", 0.2899, 0.3122, 0.5458], ["O", 0.9435, 0.7784, 0.9572], ["O", 0.6336, 0.1289, 0.4487], ["O", 0.4478, 0.1738, 0.8852], ["O", 0.9093, 0.9088, 0.8013], ["La", 0.792, 0.272, 0.6953], ["Zr", 0.7245, 0.4754, 0.6166], ["Zr", 0.0788, 0.229, 0.8246], ["O", 0.4695, 0.3182, 0.963], ["O", 0.6855, 0.2745, 0.9116], ["Zr", 0.2217, 0.392, 0.7279], ["O", 0.213, 0.0061, 0.6601], ["Zr", 0.4295, 0.4675, 0.6351], ["O", 0.6943, 0.0288, 0.8636], ["O", 0.5827, 0.7303, 0.8524], ["O", 0.1445, 0.7756, 0.6853], ["Zr", 0.4093, 0.2785, 0.8334], ["O", 0.7397, 0.5447, 0.957], ["O", 0.004, 0.2007, 0.9567], ["O", 0.1183, 0.5, 0.6928], ["O", 0.0347, 0.6988, 0.7662], ["O", 0.0677, 0.4085, 0.8538], ["O", 0.7407, 0.6673, 0.6315], ["O", 0.9415, 0.2741, 0.5683], ["O", 0.6045, 0.1587, 0.6878], ["Zr", 0.4894, 0.9771, 0.5437], ["O", 0.6093, 0.13, 0.9865], ["Zr", 0.4692, 0.7886, 0.8948], ["O", 0.0187, 0.1276, 0.7785], ["La", 0.9555, 0.6514, 0.6812], ["O", 0.4383, 0.03, 0.6198], ["O", 0.2482, 0.7755, 0.5756], ["Zr", 0.9046, 0.3899, 0.5211], ["O", 0.1899, 0.885, 0.7761], ["O", 0.6278, 0.9255, 0.7654], ["O", 0.2038, 0.2255, 0.6058], ["O", 0.618, 0.5847, 0.7776], ["O", 0.827, 0.067, 0.7252], ["La", 0.4103, 0.96, 0.7782], ["Zr", 0.3099, 0.0344, 0.8888], ["O", 0.9029, 0.7579, 0.8643], ["Zr", 0.2088, 0.7275, 0.7413], ["O", 0.1282, 0.9405, 0.8719], ["La", 0.8903, 0.337, 0.9018], ["O", 0.052, 0.7278, 0.5265], ["O", 0.5541, 0.5143, 0.5876], ["O", 0.7705, 0.7498, 0.4824], ["O", 0.0315, 0.5961, 0.6134], ["O", 0.0901, 0.36, 0.7733], ["O", 0.4716, 0.9666, 0.9203], ["O", 0.8023, 0.8647, 0.5671], ["O", 0.6247, 0.6213, 0.4432], ["O", 0.8652, 0.4559, 0.6618], ["La", 0.3347, 0.8362, 0.6419], ["O", 0.3096, 0.4241, 0.857], ["Zr", 0.4941, 0.247, 0.7353], ["Zr", 0.3065, 0.1607, 0.6538], ["O", 0.8645, 0.5428, 0.7878], ["O", 0.5072, 0.9541, 0.4815], ["O", 0.1251, 0.641, 0.9894], ["O", 0.1257, 0.6524, 0.8435]]}, "definitions": "The barrier for holes is the channel's valence edge less the insulator's, and that for electrons is the insulator's conduction edge less the channel's. By our own rule, the glass's valence edge passes over one filled level for every 20 anions, which in oxides usually puts it 0.2 to 0.7 eV under the highest, and with nitrogen can put it further. Its conduction edge passes over up to as many empty levels that are spread over fewer than ten atoms.", "run_times": ["r²SCAN and HSE06 on the channel's crystal in our DFT code (8 atoms): 26 s on 16 vCPUs (Intel Xeon).", "melt, quench and vibrations of the glass with PET-MAD, 6 runs (98 atoms): 708 to 824 s each on 4 vCPUs (Intel Xeon).", "r²SCAN relaxation of the glass in our DFT code, 6 runs (98 atoms): 171 to 575 s each on 16 vCPUs (AMD EPYC, Intel Xeon).", "levels of the glass in our DFT code, once with HSE06 and twice with dielectric-dependent PBE0, 6 runs (98 atoms): 228 to 655 s each on 16 vCPUs (AMD EPYC, Intel Xeon).", "melt and quench of the insulator on the channel with PET-MAD, 10 runs (216 atoms): 829 to 1,360 s each on 16 vCPUs (AMD EPYC, Intel Xeon).", "r²SCAN relaxation of the stack in our DFT code, 10 runs (216 atoms): 120 to 370 s each on 16 vCPUs (AMD EPYC, Intel Xeon)."]}